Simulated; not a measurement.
{"formula": "BaB2C2", "space_group": "I4/mcm", "property": "effective masses", "method": {"name": "r²SCAN without spin–orbit coupling or phonons, as the bare bands' conductivity masses, averaged over each edge's carriers at 300 K", "program": "The DFT code and BoltzTraP2 26.3.1"}, "notes": ["A carrier's mass is the harmonic mean over directions.", "The distance to the next band is the least at one k-point, among the states within 0.1 eV of the edge.", "Coordinates of k are in the reciprocal axes of the conventional cell."], "caution": "Some of these results are doubtful; see the notes after them.", "structure": {"cell": {"a": 5.424, "c": 9.043}, "sites": [["Ba", "4a", 0, 0, 0.25], ["B", "8h", 0.1403, 0.6403, 0], ["C", "8h", 0.3425, 0.8425, 0]], "relaxed_in": "r²SCAN", "starting_structure": "a calculated one from the Open Quantum Materials Database"}, "values": {"electron_mass_mₑ": 0.72, "electron_masses_by_direction_mₑ": {"in the ab plane": 0.58, "along c": 1.4}, "electron_density_of_states_mass_mₑ": 1.0, "effective_density_of_conduction_states_at_300_K_per_cm3": 2.6e+19, "conduction_bottom_at": "zone-boundary point k = (0, 0, 1)", "distance_to_the_next_conduction_band_eV": 1.4, "hole_mass_mₑ": 0.7, "hole_masses_by_direction_mₑ": {"in the ab plane": 0.71, "along c": 0.69}, "hole_density_of_states_mass_mₑ": 1.8, "effective_density_of_valence_states_at_300_K_per_cm3": 5.9e+19, "valence_top_at": "near k = (0.21, 0.21, 0)", "distance_to_the_next_valence_band_eV": 0.15}, "ground_state": {"method": "r²SCAN", "program": "dft", "energy_above_hull_meV_per_atom": 29, "magnetic_order": "none"}, "notes_on_the_results": {"notes": ["The gap of these bands, 0.13 eV, is well under HSE06's with spin–orbit coupling, 0.40, so their edges may be other states than the real ones, or have other shapes.", "The remaining notes are on the crystal's structure and ground state.", "In r²SCAN, a gap as narrow as this crystal's is often half the real one, or less."], "on_the_method": {"known_error": "These bands' gap is far from HSE06's, which our tests don't cover, and a light band's mass can then be off by a factor of two or more."}}, "run_times": {"this_property": ["r²SCAN single point with band energies, 3 runs (10 atoms, 200 k-points): from 7 s (bands at 2 k-points) to 10 s (bands at 87 k-points) on 4 vCPUs (AMD EPYC), summing to 25 s.", "r²SCAN single point with band energies, 4 runs (10 atoms, 200 k-points): from 8 s (bands at 266 k-points) to 10 s (bands at 320 k-points) on 16 vCPUs (AMD EPYC), summing to 37 s.", "BoltzTraP2, band interpolation and Boltzmann transport (10 atoms, 6 bands, 610 irreducible k-points): 27 s on 4 vCPUs (AMD EPYC).", "Together these used 13 vCPU-minutes."]}}